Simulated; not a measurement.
{"formula": "SmZn2", "space_group": "Imma", "property": "optical response and colour of a metal", "method": {"name": "r²SCAN", "program": "our DFT code", "known_error": "In our tests on 21 metals, its reflectance near 633 nm missed the measured one by 4 percentage points in the median, but by 19 to 28 in copper, TiN and AuAl₂, and in an earlier test by 38 in VN."}, "notes": ["The spectrum is that of independent particles, without local fields or spin–orbit coupling. The free electrons' damping isn't calculated, but taken as 0.1 eV. The transitions between bands are smeared by 0.1 eV, and their lifetimes, which would smooth peaks and dips, are left out.", "A reflectance is a flat surface's at normal incidence, and the colour is that of its mirror reflection in daylight. They and ε are means over polarisations. The film is free-standing and has that mean ε, and the sunlight is AM1.5G. The sphere is far smaller than the wavelength, and a value for a range is a mean over photon energy.", "The 4f electrons of Sm are held in the core, so every transition from or to them is missing.", "The lowest plasmon is taken as the first energy at which ε₁ rises through zero with an ε₂ under 2, or under 5 if that zero is sharp. The strongest peak of energy loss can lie far higher. Over 8 eV ε₁ often grazes zero, so the plasmon can be many eV wide, and another zero could have counted. Its energy hasn't been tested against measurement.", "The remaining notes are on the crystal's structure and ground state.", "Sm is calculated as trivalent, with its 4f electrons held in the core, so their moment and levels are left out. Its PAW file is pslibrary's, regenerated with an added f projector that was set by agreement with VASP."], "caution": "The crystal's structure or ground state is in some doubt; see the notes after the results.", "structure": {"cell": {"a": 4.517, "b": 7.32, "c": 7.437}, "sites": [["Sm", "4e", 0, 0.25, 0.037], ["Zn", "8h", 0, 0.0527, 0.6653]], "relaxed_in": "r²SCAN", "starting_structure": "a measured one from the Crystallography Open Database"}, "values": {"unscreened_plasma_energy_of_free_electrons_eV": 3.92, "least_unscreened_plasma_energy_over_polarisations_eV": 3.42, "polarisation_of_plasmon_and_onset": "along a", "lowest_plasmon_eV": 12.88, "interband_onset_eV": null, "reflectance_percent": {"450 nm": 45, "550 nm": 53, "633 nm": 58, "650 nm": 58}, "permittivity_at_633_nm": {"ε1": -6.0, "ε2": 17}, "interband_ε2": {"0.5 eV": 49, "0.75 eV": 46, "1 eV": 38, "1.25 eV": 31, "1.5 eV": 20, "2 eV": 16, "3 eV": 9.4, "5 eV": 7.8}, "plasmonic_quality_−ε1/ε2_at_633_nm": 0.36, "colour_CIELAB": {"L*": 78, "a*": 2, "b*": 9, "C*": 9}, "sunlight_absorbed_by_an_opaque_piece_percent": 41, "daylight_through_a_10_nm_film_percent": 33, "width_of_hyperbolic_range_eV": 0.0, "absorption_of_a_small_sphere_in_water_um2_per_um3": {"400 to 700 nm": 22, "700 to 1350 nm": 5.9}, "mean_interband_ε2_from_800_to_2500_nm": 36}, "ground_state": {"method": "r²SCAN", "program": "our DFT code", "energy_above_hull_meV_per_atom": 0, "magnetic_order_without_4f_moments": "none"}, "notes_on_the_results": {"notes": ["The free electrons' plasma energy is 3.92 eV (4.3 along a, 3.4 along b and 4.0 along c). The plasmon is given for light polarised along a, where the crystal conducts best. That polarisation's ε₁ first rises through zero at 2.21 eV, but with an ε₂ of 8.9 that is too damped to count as a plasmon. The lowest zero that is sharp, or has little loss, is the plasmon at 12.88 eV.", "For light polarised along a, the ε₂ of the transitions between bands is already over 1 at 0.3 eV, the lowest energy that is looked at, so no onset is given. A clear window, in which it stays under 1 just above the plasmon, is looked for only where the plasmon lies under 5 eV.", "At 633 nm, by axis, ε is −1.6 + 11i along a, −10 + 16i along b and −6.4 + 24i along c. Depending on the polarisation, it reflects 47% along a, 65% along b and 62% along c, a contrast of 19 points by the unrounded values.", "The absorption of a small sphere of it in water has no strong, clear peak between 0.5 and 5 eV, but rises to 69 μm² per μm³ by 5 eV. The sphere's plasmon needs ε₁ near −3.5 and a small ε₂.", "From 2.22 eV to 4.07 eV, ε₁ is negative for one polarisation and positive for another, and that is the widest of several such stretches. But to count as hyperbolic it has to be larger in size than ε₂ in both, and no such range is 0.05 eV wide. Within that stretch it comes nearest at 2.83 eV, where ε is 3.9 + 8.9i along a, −1.4 + 11i along b and −3.7 + 8.4i along c.", "The remaining notes are on the crystal's structure and ground state.", "Learned potentials relaxed some other structures of this formula and put them higher, and DFT didn't calculate them, so one may still be lower."]}, "run_times": {"this_property": ["Our DFT code, r²SCAN single point with independent-particle optics (6 atoms, 500 k-points, 46 empty bands): 6.2 min on 4 vCPUs (AMD EPYC)."]}}